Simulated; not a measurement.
{"formula": "Ti2CoIr2CuIn2", "space_group": "P-4m2", "property": "Bader charges", "method": {"name": "r²SCAN, with Bader's analysis of the density", "program": "our DFT code", "known_error": "In our tests on over 100 crystals, our DFT code's and VASP's mean charges of an element differed by 0.01 e in the median, and by about 0.3 e at most, in perchlorates, where our DFT code's match a calculation with all the electrons."}, "notes": ["Sites are numbered by element in the order of the structure's list, and are given only where an element's atoms differ by 0.05 e or more.", "A Bader charge is not an oxidation state: in a salt it's usually smaller, and in an alloy it also counts how the atoms share the space.", "Our own script averages the atoms' charges, and gives any maximum of the density on a bond between two like atoms of a non-metal or metalloid to those atoms.", "Electrons between the atoms, as in an electride, count as an atom's unless the density has a maximum there.", "The values leave out spin–orbit coupling.", "The remaining notes are on the crystal's structure and ground state.", "r²SCAN puts the magnetic metals Cr, Fe and Co too low in energy beside many of their compounds, so one that has been made can seem unstable, most of all where that element is among its competing phases.", "r²SCAN can give a metal moments that are too large, or that the real one lacks, and can choose the wrong order."], "structure": {"cell": {"a": 4.416, "c": 6.28}, "sites": [["Ti", "2g", 0, 0.5, 0.2432], ["Co", "1a", 0, 0, 0], ["Ir", "1b", 0.5, 0.5, 0], ["Ir", "1d", 0, 0, 0.5], ["Cu", "1c", 0.5, 0.5, 0.5], ["In", "2g", 0, 0.5, 0.7489]], "relaxed_in": "r²SCAN", "starting_structure": "a calculated one from the Open Quantum Materials Database"}, "values": {"mean_charges_e": {"Ti": 1.48, "Co": -0.21, "Ir": -1.72, "Cu": -0.23, "In": 0.46}, "charges_of_unlike_sites_e": {"Ir1": -1.74, "Ir2": -1.69}, "mean_basin_volumes_Å3": {"Ti": 9.8, "Co": 13.7, "Ir": 22.6, "Cu": 13.6, "In": 15.2}}, "ground_state": {"method": "r²SCAN", "program": "our DFT code", "energy_above_hull_meV_per_atom": 54, "magnetic_order": "antiferromagnetic"}, "run_times": {"this_property": ["Our DFT code, r²SCAN single point with Bader charges (16 atoms, 360 k-points, spin-polarised): 51 s on 16 vCPUs (Intel Xeon)."]}}